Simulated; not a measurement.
{"formula": "K2ThS3", "space_group": "C2/m", "property": "refractive index and optical absorption", "method": {"name": "r²SCAN+rVV10 by independent particles, moved to HSE06's gap, without excitons, local fields, phonons or spin–orbit coupling", "program": "dft", "known_error": "In our tests on 54 crystals with direct gaps over 1.2 eV, it missed the refractive index measured below the gap by 3% on average, while Abbe numbers were about a quarter too high, and absorption near the edge was often only half the measured."}, "notes": ["The onsets share the error of HSE06's gap. In our tests on 150 semiconductors to which it gave 1 to 4 eV, HSE06 missed the measured gap by 0.3 eV on average, and was up to about 1 eV too narrow in ionic ones.", "Coordinates of k are in the reciprocal axes of the conventional cell.", "The remaining notes are on the crystal's structure and ground state.", "The gap in r²SCAN+rVV10 is typically 20 to 30% too narrow, by our tests."], "structure": {"cell": {"a": 7.395, "b": 12.785, "c": 7.67, "beta": 108.87}, "sites": [["K", "2a", 0, 0, 0], ["K", "2d", 0, 0.5, 0.5], ["K", "4g", 0, 0.3446, 0], ["Th", "4h", 0, 0.1678, 0.5], ["S", "4i", 0.2036, 0, 0.711], ["S", "8j", 0.2431, 0.1845, 0.2858]], "relaxed_in": "r²SCAN+rVV10", "starting_structure": "a calculated one from the Alexandria database"}, "values": {"refractive_index_at_long_wavelengths": 2.09, "electronic_permittivity": 4.37, "refractive_index_at_589_nm": 2.18, "refractive_index_at_589_nm_by_polarisation": {"perpendicular to the ab plane": 2.12, "along b": 2.21, "along a": 2.21}, "birefringence_at_long_wavelengths": 0.079, "birefringence_at_589_nm": 0.097, "abbe_number": 17, "onset_of_direct_absorption_at_1_per_μm_eV": 4.14, "onset_above_band_gap_eV": 0.17, "onset_of_direct_absorption_at_10_per_μm_eV": 4.28, "direct_absorption_at_589_nm_per_μm": 0, "efficiency_of_an_ideal_solar_cell_0.5_μm_thick_by_direct_absorption_percent": 0.0}, "ground_state": {"method": "r²SCAN+rVV10", "program": "dft", "energy_above_hull_meV_per_atom": 0, "magnetic_order": "none"}, "notes_on_the_results": {"notes": ["Every transition is moved up by 0.58 eV, which makes the least direct gap 3.97 eV, as in HSE06. That is also its band gap, to within 0.02 eV.", "The transition across r²SCAN+rVV10's least direct gap, at the zone-boundary point k = (0, 1, 0), is forbidden or nearly so: its Kane energy 2|p|²/m is under 0.01 eV. The first transition at that point whose mean Kane energy is 1 eV or more lies 0.25 eV higher.", "Some polarisation reaches 1 per μm at 4.07 eV, and at 4.17 eV all of them do, a spread of 0.09 eV. The first polarisation lies at 46° from a and the last at 29° from a, 75° apart.", "Up to 11 eV, the mean ε₂, smoothed by 0.1 eV, has peaks of 6.3 at 5.4 eV and 4.9 at 8.5 eV."]}, "run_times": {"this_property": ["HSE06 single point with band energies (12 atoms, 3×3×3 k-mesh, bands at 5 k-points): 22 s on 16 vCPUs (AMD EPYC).", "r²SCAN+rVV10 single point with independent-particle optics (12 atoms, 60 k-points, 30-point k-mesh for the optics, 133 bands, k·p interpolation between the k-points): 56 s on 4 vCPUs (AMD EPYC).", "r²SCAN+rVV10 single point with independent-particle optics (12 atoms, 60 k-points, 1 k-point for the optics, 51 empty bands): 32 s on 4 vCPUs (AMD EPYC).", "Together these used 12 vCPU-minutes."]}}